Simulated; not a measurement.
{"series": "Exchange of hydroxide, oxide or water for HF, to give Sn(IV) with 3 × fluoride, at a net charge of q", "what_changes": "the net charge q, by protons", "about": "These values are gathered from the members' own records, and the series may have further members that aren't given here. A pair of members is compared in the methods that have both. The methods disagree on it if two put it in opposite orders, each by more than any stated margin, and it's otherwise too close to tell if one is within that margin. Signs are counted likewise. A percentage is null where the mean size is within the margin. Agreement between methods doesn't show that they're right.", "quantities": [{"quantity": "log₁₀ K of exchange, with 12 outer waters", "methods_and_checks": ["Single points in def2-TZVPD and SMD water, with any CCSD(T) in a local approximation (DLPNO) and near its basis limit, on B3LYP-D4's structures and vibrations of the lowest forms that a learned potential proposed, at 25 °C. Any CCSD(T) has ωB97M-V's outer waters. All methods share their arrangements, which scatter by about 6 kJ/mol a solute, so small differences between members may be chance. We found too few measured constants of this sort to check it. As a rough guide, this is the check of our binding constants. Against 553 binding constants that were measured, or follow from measured constants, ωB97M-V's values with 12 outer waters were 2.5 powers of ten off on average (50% of their mean size), with a mean error of +1.8."], "members": [{"member": "q = 0", "note": "[SnF₂(OH)₂(H₂O)₂] + HF ⇌ [SnF₃(OH)(H₂O)₂] + H₂O.", "ωB97M-V": 3.7, "PBE0-D3(BJ)": 3.4, "r²SCAN-D4": 2.9, "CCSD(T)": 3.4}, {"member": "q = −2", "note": "[SnF₂(OH)₄]²⁻ + HF ⇌ [SnF₃(OH)₃]²⁻ + H₂O.", "ωB97M-V": 5.7, "PBE0-D3(BJ)": 5.3, "r²SCAN-D4": 4.6, "CCSD(T)": 5.4}], "agreement": {"margin": 0.5, "all methods": {"on_each_member's_sign": {"agree": 2, "disagree": 0}, "on_each_pair's_order": {"agree": 1, "disagree": 0}}, "PBE0-D3(BJ) against ωB97M-V": {"on_each_member's_sign": {"agree": 2, "disagree": 0}, "on_each_pair's_order": {"agree": 1, "disagree": 0}, "mean_difference": -0.35, "mean_absolute_difference_as_percent_of_the_mean_size": 7.4, "mean_absolute_difference_in_changes_between_members_as_percent_of_their_mean_size": 5.0}, "r²SCAN-D4 against ωB97M-V": {"on_each_member's_sign": {"agree": 2, "disagree": 0}, "on_each_pair's_order": {"agree": 1, "disagree": 0}, "mean_difference": -0.95, "mean_absolute_difference_as_percent_of_the_mean_size": 20.2, "mean_absolute_difference_in_changes_between_members_as_percent_of_their_mean_size": 15.0}, "CCSD(T) against ωB97M-V": {"on_each_member's_sign": {"agree": 2, "disagree": 0}, "on_each_pair's_order": {"agree": 1, "disagree": 0}, "mean_difference": -0.3, "mean_absolute_difference_as_percent_of_the_mean_size": 6.4, "mean_absolute_difference_in_changes_between_members_as_percent_of_their_mean_size": 0.0}}}, {"quantity": "log₁₀ K of exchange, with no outer waters", "methods_and_checks": ["Single points in def2-TZVPD and SMD water, with any CCSD(T) in a local approximation (DLPNO) and near its basis limit, on B3LYP-D4's structures and vibrations of the lowest forms that a learned potential proposed, at 25 °C. Each species' form was chosen by ωB97M-V, allowing for outer waters, and so needn't be its lowest without them, or in another method. We found too few measured constants of this sort to check it. As a rough guide, this is the check of our binding constants. Against 553 binding constants that were measured, or follow from measured constants, ωB97M-V's values with no outer waters were 9.3 powers of ten off on average (185% of their mean size), with a mean error of +9.3."], "members": [{"member": "q = 0", "note": "[SnF₂(OH)₂(H₂O)₂] + HF ⇌ [SnF₃(OH)(H₂O)₂] + H₂O.", "ωB97M-V": 6.1, "PBE0-D3(BJ)": 5.9, "r²SCAN-D4": 6.5, "LC-ωPBE-D3(BJ)": 6.5, "CCSD(T)": 5.9}, {"member": "q = −2", "note": "[SnF₂(OH)₄]²⁻ + HF ⇌ [SnF₃(OH)₃]²⁻ + H₂O.", "ωB97M-V": 10.1, "PBE0-D3(BJ)": 10.0, "r²SCAN-D4": 10.5, "LC-ωPBE-D3(BJ)": 10.6, "CCSD(T)": 9.8}], "agreement": {"margin": 0.5, "all methods": {"on_each_member's_sign": {"agree": 2, "disagree": 0}, "on_each_pair's_order": {"agree": 1, "disagree": 0}}, "PBE0-D3(BJ) against ωB97M-V": {"on_each_member's_sign": {"agree": 2, "disagree": 0}, "on_each_pair's_order": {"agree": 1, "disagree": 0}, "mean_difference": -0.15, "mean_absolute_difference_as_percent_of_the_mean_size": 1.9, "mean_absolute_difference_in_changes_between_members_as_percent_of_their_mean_size": 2.5}, "r²SCAN-D4 against ωB97M-V": {"on_each_member's_sign": {"agree": 2, "disagree": 0}, "on_each_pair's_order": {"agree": 1, "disagree": 0}, "mean_difference": 0.4, "mean_absolute_difference_as_percent_of_the_mean_size": 4.9, "mean_absolute_difference_in_changes_between_members_as_percent_of_their_mean_size": 0.0}, "LC-ωPBE-D3(BJ) against ωB97M-V": {"on_each_member's_sign": {"agree": 2, "disagree": 0}, "on_each_pair's_order": {"agree": 1, "disagree": 0}, "mean_difference": 0.45, "mean_absolute_difference_as_percent_of_the_mean_size": 5.6, "mean_absolute_difference_in_changes_between_members_as_percent_of_their_mean_size": 2.5}, "CCSD(T) against ωB97M-V": {"on_each_member's_sign": {"agree": 2, "disagree": 0}, "on_each_pair's_order": {"agree": 1, "disagree": 0}, "mean_difference": -0.25, "mean_absolute_difference_as_percent_of_the_mean_size": 3.1, "mean_absolute_difference_in_changes_between_members_as_percent_of_their_mean_size": 2.5}}}, {"quantity": "the product's shortest bond from the centre to that ligand, in Å", "methods_and_checks": ["B3LYP-D4 in C-PCM water, with no outer waters. Each species' form was chosen by ωB97M-V, allowing for outer waters, and so needn't be its lowest without them, or in another method."], "members": [{"member": "q = 0", "note": "In [SnF₃(OH)(H₂O)₂].", "B3LYP-D4": 1.979}, {"member": "q = −2", "note": "In [SnF₃(OH)₃]²⁻.", "B3LYP-D4": 2.049}]}]}